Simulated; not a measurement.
{"material": "amorphous SiO₂/largely crystalline HfO₂ with an oxide layer of 50% Al and 50% Y", "family": "dipole layers between amorphous silica and largely crystalline hafnia", "design": {"dopant": "Y", "codopant": "Al", "share": 50}, "added_cations_1e14_per_cm2": {"Al": 3.63, "Y": 3.63}, "method": "Learned potentials made this structure. NEP89 quenched the two films, and PET-MAD relaxed them, and then, with every mass set to 25 u, melted the middle of the stack at 5000 K, held it at 3200 K for 4.5 ps, cooled it to 1400 K in 9 ps and then to 100 K, and relaxed it. r²SCAN at 500 eV (PAW, Γ point, dipole correction) then relaxed it for up to 12 steps, towards 0.12 eV/Å. Atoms tagged 0 stayed where the potentials put them, and those tagged 2 moved as one body. The undoped stacks' and crystalline oxides' values were calculated beforehand in the DFT code, with the same PAW files. A threshold shift is the vacuum step of a blank, which is the same stack with a layer of HfO₂, less this stack's.", "check_against_measurements": "This method missed its check: for six elements, differences between mean shifts were 0.32 V off, where 0.25 was allowed and predicting no change gives 0.44. That supports a large change's direction, and not its size. The other quantities are unchecked. Measured with Al alone, in other stacks: +40 mV for each 10¹⁴/cm² (Suarez-Segovia et al., IEEE Electron Device Letters), and +0.12 V for 0.56 nm of its oxide (Zheng et al., IEEE Transactions on Electron Devices, 2022). Measured with Y alone, in other stacks: −0.14 V for 0.1 nm of its oxide, and −0.22 V for 0.7 nm (Zheng et al., IEEE Transactions on Electron Devices, 2022).", "limits": "There is no silicon channel, gate metal or fixed charge, and the layer was put at the interface by hand. The potentials have no explicit long-range electrostatics. PET-MAD's energies favour large dipoles more than r²SCAN's do, so it probably exaggerates differences between layers. The slab's free faces can set its gap. The melt's height is fixed by an assumed volume for each oxide, which the added thickness mostly repeats.", "note": "This is one small glass. Its step scatters from glass to glass by 0.6 to 1.2 V, depending on the layer, so only the mean of many is a prediction. A state's shares are as the DFT code divides it among the atoms, and another division would give other shares.", "zero_of_the_shifts": "The blank only adds HfO₂ to HfO₂, which should shift nothing, yet its vacuum step lies 0.26 ± 0.05 V from that of the stack with no layer, for an unknown cause. So the zero of these shifts is unsure by about that much, and those from the blank were mostly more negative than the measured ones. This layer's mean shift is negative from the blank and positive from the stack with no layer, so the calculation doesn't show which way it moves a threshold.", "threshold_shift_of_all_cells_V": {"mean": -0.181, "standard_error": 0.07, "cells": 128, "mean_from_the_stack_with_no_layer": 0.084}, "r2SCAN": {"vacuum_step_hafnia_less_silica_eV": -1.059, "slab_gap_eV": 4.263, "highest_filled_state_shares": {"O": 0.94, "Si": 0.0, "Hf": 0.05, "Al": 0.0, "Y": 0.0}, "lowest_empty_state_shares": {"O": 0.47, "Si": 0.0, "Hf": 0.51, "Al": 0.01, "Y": 0.01}, "threshold_shift_V": -0.032, "largest_force_left_eV_per_angstrom": 0.073, "dopants": {"Al": {"effective_coordination_number": 4.13, "oxygen_bond_angstrom": 1.794, "share_of_its_oxygens_on_Si": 0.41, "share_of_its_oxygens_on_Hf": 0.59}, "Y": {"effective_coordination_number": 4.74, "oxygen_bond_angstrom": 2.251, "share_of_its_oxygens_on_Si": 0.45, "share_of_its_oxygens_on_Hf": 0.6}}, "Si_O_Si_bridges": 42, "oxygens_on_one_Si": 12, "O_O_bonds": 0}, "structure_from_the_learned_potentials": {"cell_angstrom": [10.5, 10.5, 29.0], "elements": "O O O Si O O Si Si O O O O O O Si O O Si Si O O O Si O O Si Si Si Si O O O Si Si O O O O O O O O O Si O Si O O O O O O Si Si Si O Si O Si O Si O O Si O Si Si O O O O O O O Hf Hf O O O Hf O O O Hf O Hf Hf O O O O Hf O Hf O O Hf O Hf O Hf O O Hf O Hf O O O O O O Hf O O O O Hf Hf Hf O O O O O Hf O Hf O O O Hf Hf Hf O O Hf O Hf O O O O O Al O O O O Y O O Al O O Al O O Y O O Y Al Y", "tags": "01010100010011000111100111110000001010000111001100110011100000001111001121211112211112222111111121111222212212222111221122211112121121122122112111111111111111111111", "positions_angstrom": [[1.491, 1.993, 8.83], [2.498, 3.917, 10.538], [9.067, 2.102, 5.324], [4.899, 9.054, 11.717], [9.126, 8.83, 7.482], [7.23, 6.476, 13.202], [10.117, 4.784, 8.206], [3.852, 3.66, 6.493], [1.049, 8.034, 7.548], [4.95, 8.618, 10.171], [8.272, 7.332, 5.481], [5.706, 0.946, 8.051], [7.419, 2.148, 9.798], [0.446, 10.121, 8.959], [5.2, 6.271, 7.108], [8.322, 10.027, 5.286], [3.523, 3.583, 8.053], [0.754, 0.919, 9.848], [9.973, 6.228, 16.364], [8.946, 8.426, 12.385], [5.092, 7.751, 16.139], [2.605, 4.09, 5.581], [10.39, 8.672, 8.484], [1.842, 0.591, 11.078], [9.982, 6.129, 11.784], [8.248, 1.158, 10.847], [10.091, 7.681, 11.5], [9.91, 4.572, 11.374], [1.323, 4.971, 5.955], [8.034, 4.657, 5.678], [4.728, 7.453, 6.102], [4.507, 6.543, 8.555], [7.152, 0.854, 8.802], [3.943, 8.838, 6.398], [3.691, 8.263, 12.454], [4.949, 4.838, 6.403], [10.132, 4.546, 9.78], [9.481, 3.463, 7.502], [6.614, 1.457, 5.605], [8.233, 0.871, 7.583], [0.058, 4.29, 5.216], [7.684, 10.308, 9.956], [2.504, 4.012, 14.286], [3.869, 7.872, 9.206], [1.112, 4.947, 7.583], [1.286, 8.006, 5.936], [9.873, 1.337, 10.635], [3.85, 1.824, 9.986], [4.82, 10.1, 5.971], [6.773, 6.34, 7.369], [8.475, 4.084, 11.88], [10.066, 7.923, 9.9], [9.26, 3.594, 5.885], [5.319, 1.043, 6.461], [2.803, 2.924, 9.325], [2.63, 7.462, 10.192], [3.317, 1.217, 11.378], [9.29, 6.03, 7.566], [9.034, 8.709, 5.857], [0.013, 8.662, 5.208], [8.076, 6.075, 6.485], [2.578, 8.879, 5.547], [1.52, 6.485, 5.458], [8.101, 0.973, 5.96], [6.294, 8.852, 12.454], [7.526, 8.054, 13.192], [2.519, 7.316, 11.824], [2.701, 5.86, 12.463], [3.565, 8.89, 7.977], [4.25, 2.17, 6.065], [4.509, 0.159, 11.864], [7.674, 1.171, 12.325], [6.888, 5.413, 23.086], [1.684, 9.851, 16.336], [4.176, 5.65, 23.186], [4.49, 8.965, 19.471], [2.063, 4.044, 19.808], [4.746, 3.138, 15.984], [8.778, 0.666, 17.671], [4.292, 1.748, 23.225], [8.2, 0.299, 23.228], [2.628, 7.713, 15.117], [4.892, 3.249, 18.945], [8.643, 9.628, 19.132], [0.102, 9.647, 18.688], [6.957, 7.341, 22.399], [1.394, 3.606, 21.616], [5.254, 7.363, 23.619], [10.474, 3.531, 23.205], [8.429, 4.2, 14.685], [5.854, 5.238, 16.744], [1.39, 3.795, 18.032], [9.772, 10.237, 15.441], [3.017, 2.214, 15.362], [8.27, 1.027, 20.408], [10.13, 6.501, 14.769], [9.55, 9.121, 23.021], [2.9, 8.356, 18.226], [9.419, 6.081, 19.608], [7.696, 3.022, 17.4], [8.756, 2.626, 18.957], [8.016, 8.099, 23.792], [8.303, 6.223, 21.255], [9.166, 5.15, 22.779], [5.683, 1.997, 21.792], [4.102, 1.437, 18.911], [2.706, 2.157, 22.144], [4.886, 5.438, 21.371], [5.593, 7.409, 18.97], [2.322, 5.063, 22.623], [2.971, 0.04, 23.385], [8.475, 9.054, 21.31], [6.378, 3.919, 21.637], [7.615, 3.862, 20.104], [3.232, 9.063, 21.065], [2.594, 0.767, 19.905], [10.249, 6.81, 23.265], [4.165, 8.977, 22.855], [3.63, 9.238, 16.228], [7.848, 10.329, 15.888], [4.623, 3.698, 23.7], [5.484, 0.058, 23.345], [8.011, 3.338, 22.684], [0.913, 2.1, 15.504], [0.705, 7.112, 19.782], [6.844, 3.524, 15.76], [0.305, 7.484, 17.02], [9.377, 1.842, 22.562], [6.906, 1.458, 15.186], [0.198, 0.393, 23.173], [8.364, 7.666, 18.995], [0.328, 0.665, 16.958], [6.82, 0.158, 21.72], [6.671, 7.193, 17.376], [0.218, 2.148, 18.289], [2.869, 7.391, 23.081], [1.679, 0.261, 21.652], [3.062, 4.944, 17.16], [1.286, 6.868, 21.874], [5.791, 8.812, 21.452], [0.259, 1.881, 21.1], [0.027, 5.206, 21.265], [0.828, 8.837, 21.988], [5.53, 0.23, 19.914], [2.419, 4.052, 12.325], [3.375, 2.316, 12.599], [9.938, 4.348, 18.838], [7.277, 9.201, 17.44], [0.375, 4.864, 16.535], [3.746, 5.924, 15.286], [6.13, 3.772, 13.649], [4.46, 10.304, 17.739], [4.608, 4.181, 17.533], [1.056, 8.062, 12.237], [7.611, 8.763, 14.646], [7.548, 4.749, 13.195], [8.501, 6.13, 17.01], [2.72, 2.167, 17.393], [5.835, 1.64, 13.265], [0.57, 3.874, 12.323], [3.88, 0.444, 14.978], [0.621, 8.459, 14.81], [1.165, 8.206, 18.416], [0.133, 3.955, 14.536]]}, "structure_after_r2SCAN": {"cell_angstrom": [10.5, 10.5, 29.0], "elements": "O O O Si O O Si Si O O O O O O Si O O Si Si O O O Si O O Si Si Si Si O O O Si Si O O O O O O O O O Si O Si O O O O O O Si Si Si O Si O Si O Si O O Si O Si Si O O O O O O O Hf Hf O O O Hf O O O Hf O Hf Hf O O O O Hf O Hf O O Hf O Hf O Hf O O Hf O Hf O O O O O O Hf O O O O Hf Hf Hf O O O O O Hf O Hf O O O Hf Hf Hf O O Hf O Hf O O O O O Al O O O O Y O O Al O O Al O O Y O O Y Al Y", "tags": "01010100010011000111100111110000001010000111001100110011100000001111001121211112211112222111111121111222212212222111221122211112121121122122112111111111111111111111", "positions_angstrom": [[1.491, 1.993, 8.83], [2.517, 3.96, 10.497], [9.067, 2.102, 5.324], [4.937, 9.072, 11.677], [9.126, 8.83, 7.482], [7.168, 6.5, 12.996], [10.117, 4.784, 8.206], [3.852, 3.66, 6.493], [1.049, 8.034, 7.548], [4.993, 8.62, 10.136], [8.272, 7.332, 5.481], [5.706, 0.946, 8.051], [7.418, 2.153, 9.784], [0.445, 10.12, 8.942], [5.2, 6.271, 7.108], [8.322, 10.027, 5.286], [3.523, 3.583, 8.053], [0.742, 0.916, 9.83], [9.822, 6.288, 16.093], [8.981, 8.443, 12.389], [4.963, 7.814, 15.805], [2.605, 4.09, 5.581], [10.39, 8.672, 8.484], [1.826, 0.558, 11.051], [9.979, 6.13, 11.732], [8.25, 1.167, 10.837], [10.092, 7.681, 11.472], [9.884, 4.582, 11.319], [1.323, 4.971, 5.955], [8.034, 4.657, 5.678], [4.728, 7.453, 6.102], [4.507, 6.543, 8.555], [7.152, 0.854, 8.802], [3.943, 8.838, 6.398], [3.746, 8.262, 12.416], [4.949, 4.838, 6.403], [10.156, 4.537, 9.753], [9.481, 3.463, 7.502], [6.614, 1.457, 5.605], [8.233, 0.871, 7.583], [0.058, 4.29, 5.216], [7.686, 10.314, 9.953], [2.401, 4.039, 14.138], [3.888, 7.879, 9.198], [1.112, 4.947, 7.583], [1.286, 8.006, 5.936], [9.872, 1.345, 10.614], [3.83, 1.828, 9.968], [4.82, 10.1, 5.971], [6.773, 6.34, 7.369], [8.441, 4.091, 11.766], [10.043, 7.921, 9.879], [9.26, 3.594, 5.885], [5.319, 1.043, 6.461], [2.794, 2.934, 9.313], [2.645, 7.486, 10.174], [3.288, 1.202, 11.343], [9.29, 6.03, 7.566], [9.034, 8.709, 5.857], [0.013, 8.662, 5.208], [8.076, 6.075, 6.485], [2.578, 8.879, 5.547], [1.52, 6.485, 5.458], [8.101, 0.973, 5.96], [6.341, 8.944, 12.41], [7.522, 8.052, 13.14], [2.54, 7.351, 11.801], [2.721, 5.892, 12.438], [3.565, 8.89, 7.977], [4.25, 2.17, 6.065], [4.496, 0.159, 11.79], [7.689, 1.195, 12.314], [6.698, 5.504, 22.768], [1.569, 9.922, 16.054], [3.986, 5.741, 22.868], [4.342, 9.024, 19.168], [1.936, 4.154, 19.524], [4.648, 3.134, 15.792], [8.653, 0.736, 17.428], [4.103, 1.838, 22.907], [8.01, 0.389, 22.91], [2.448, 7.767, 14.861], [4.767, 3.333, 18.692], [8.496, 9.694, 18.875], [-0.021, 9.713, 18.429], [6.768, 7.431, 22.082], [1.204, 3.697, 21.299], [5.065, 7.454, 23.301], [10.284, 3.621, 22.887], [8.314, 4.243, 14.515], [5.721, 5.304, 16.479], [1.28, 3.876, 17.759], [9.637, 10.321, 15.203], [2.927, 2.228, 15.125], [8.131, 1.144, 20.173], [9.939, 6.587, 14.512], [9.361, 9.211, 22.703], [2.747, 8.389, 17.935], [9.224, 6.12, 19.301], [7.606, 3.101, 17.181], [8.672, 2.699, 18.726], [7.827, 8.189, 23.474], [8.113, 6.314, 20.937], [8.976, 5.24, 22.462], [5.493, 2.087, 21.474], [3.986, 1.512, 18.631], [2.517, 2.247, 21.826], [4.696, 5.528, 21.053], [5.459, 7.481, 18.628], [2.132, 5.153, 22.305], [2.781, 0.13, 23.067], [8.285, 9.144, 20.993], [6.188, 4.009, 21.32], [7.511, 3.979, 19.825], [3.053, 9.156, 20.746], [2.464, 0.879, 19.618], [10.06, 6.9, 22.948], [3.976, 9.067, 22.537], [3.496, 9.276, 15.942], [7.734, 10.403, 15.713], [4.434, 3.788, 23.382], [5.294, 0.148, 23.028], [7.821, 3.428, 22.366], [0.82, 2.094, 15.239], [0.528, 7.162, 19.476], [6.712, 3.606, 15.586], [0.143, 7.557, 16.743], [9.188, 1.932, 22.244], [6.788, 1.515, 15.036], [0.008, 0.483, 22.855], [8.265, 7.76, 18.68], [0.215, 0.701, 16.725], [6.63, 0.248, 21.402], [6.541, 7.303, 17.042], [0.106, 2.223, 17.99], [2.679, 7.481, 22.763], [1.49, 0.351, 21.334], [2.932, 4.999, 16.885], [1.096, 6.958, 21.556], [5.601, 8.902, 21.134], [0.069, 1.986, 20.765], [-0.168, 5.287, 20.95], [0.638, 8.927, 21.67], [5.424, 0.297, 19.584], [2.381, 4.08, 12.261], [3.32, 2.31, 12.551], [9.841, 4.406, 18.553], [7.073, 9.328, 17.25], [0.25, 4.94, 16.258], [3.565, 5.993, 14.996], [6.026, 3.817, 13.438], [4.276, 10.348, 17.467], [4.473, 4.265, 17.282], [1.065, 8.076, 12.165], [7.568, 8.648, 14.642], [7.457, 4.776, 13.027], [8.364, 6.167, 16.777], [2.594, 2.222, 17.137], [5.771, 1.684, 13.142], [0.547, 3.858, 12.21], [3.827, 0.469, 14.723], [0.442, 8.539, 14.583], [1.012, 8.255, 18.139], [-0.014, 3.893, 14.366]]}, "run_times": ["melt and quench of 2 cells with the learned potential PET-MAD, 64 runs (164 atoms): 1,967 to 5,320 s each on 4 vCPUs (AMD EPYC, Intel Xeon).", "r²SCAN relaxation, 128 runs (164 atoms): 101 to 835 s each on 16 vCPUs (AMD EPYC, Intel Xeon).", "HSE06 single point, 4 runs (164 atoms): 487 to 615 s each on 16 vCPUs (AMD EPYC)."]}